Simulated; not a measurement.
{"series": "A radical breaks one of a surface atom's bonds (the etchant: Cl; the surface: Si(100)-(2×1), with one Cl on each dimer atom; the site: 1; the bond: to *Si (a back bond); the atom's end groups: Cl; the atom's bonds to the solid: 3; the atom that the radical attacks: the reacting one)", "what_changes": "the O atoms in its back bonds", "about": "These values are gathered from the members' own records, and the series may have further members that aren't given here. A pair of members is compared in the methods that have both. The methods disagree on it if two put it in opposite orders, each by more than any stated margin, and it's otherwise too close to tell if one is within that margin. Signs are counted likewise. A percentage is null where the mean size is within the margin. Agreement between methods doesn't show that they're right.", "quantities": [{"quantity": "the adsorption energy, in eV", "methods_and_checks": ["Plane-wave PAW DFT on slabs in the DFT code, with no zero-point terms. A learned potential proposed the structures, r²SCAN+rVV10 converged them, and any other method is a single point on those. For five abstractions of H from silanes and germane by H or Br atoms in the gas, whose measured activation energies are 0.03 to 0.22 eV, r²SCAN+rVV10 and HSE06-D3(BJ) gave no barrier, and CCSD(T) on r²SCAN+rVV10's paths was 67% too low, so all missed our mark. The highest step of one atom's removal didn't predict the measured activation energies of eight whole etches of Si and SiO₂, and missed our mark. Three of those, all by halogens or their atoms, had a stage for which no path to a stable product was found, and the other five were off by 0.8 eV on average (about 80%). RPBE has no dispersion term, so can put a state that dispersion binds, as it does a large adsorbed molecule, far too high. The methods' agreement is therefore also counted without it. A value “on a cluster” is a hybrid's on the slab, corrected to the named method on a cluster that is cut from it, and so isn't independent of that hybrid's."], "members": [{"member": "0", "note": "Its own record lists a doubt.", "r²SCAN+rVV10": -0.26, "CCSD(T) on a cluster": -0.11, "rev-vdW-DF2": -0.4, "ωB97M-V on a cluster": -0.11}, {"member": "1", "note": "Its own record lists a doubt. A search for the etchant's first reaction there has a record of its own.", "r²SCAN+rVV10": -0.27, "HSE06-D3(BJ)": -0.18, "rev-vdW-DF2": -0.39, "RPBE": -0.11}]}, {"quantity": "the reaction energy, in eV", "methods_and_checks": ["Plane-wave PAW DFT on slabs in the DFT code, with no zero-point terms. A learned potential proposed the structures, r²SCAN+rVV10 converged them, and any other method is a single point on those. For five abstractions of H from silanes and germane by H or Br atoms in the gas, whose measured activation energies are 0.03 to 0.22 eV, r²SCAN+rVV10 and HSE06-D3(BJ) gave no barrier, and CCSD(T) on r²SCAN+rVV10's paths was 67% too low, so all missed our mark. The highest step of one atom's removal didn't predict the measured activation energies of eight whole etches of Si and SiO₂, and missed our mark. Three of those, all by halogens or their atoms, had a stage for which no path to a stable product was found, and the other five were off by 0.8 eV on average (about 80%). RPBE has no dispersion term, so can put a state that dispersion binds, as it does a large adsorbed molecule, far too high. The methods' agreement is therefore also counted without it. A value “on a cluster” is a hybrid's on the slab, corrected to the named method on a cluster that is cut from it, and so isn't independent of that hybrid's."], "members": [{"member": "0", "note": "Its own record lists a doubt.", "r²SCAN+rVV10": -1.44, "CCSD(T) on a cluster": -1.16, "HSE06-D3(BJ)": -1.37, "rev-vdW-DF2": -1.44, "RPBE": -0.69, "ωB97M-V on a cluster": -1.34}, {"member": "1", "note": "Its own record lists a doubt. A search for the etchant's first reaction there has a record of its own.", "r²SCAN+rVV10": -2.1, "CCSD(T) on a cluster": -1.89, "HSE06-D3(BJ)": -2.01, "rev-vdW-DF2": -2.02, "RPBE": -1.33, "ωB97M-V on a cluster": -2.04}], "agreement": {"margin": 0.03, "all methods but CCSD(T) on a cluster and RPBE and ωB97M-V on a cluster": {"on_each_member's_sign": {"agree": 2, "disagree": 0}, "on_each_pair's_order": {"agree": 1, "disagree": 0}}, "all methods": {"on_each_member's_sign": {"agree": 2, "disagree": 0}, "on_each_pair's_order": {"agree": 1, "disagree": 0}}, "HSE06-D3(BJ) against r²SCAN+rVV10": {"on_each_member's_sign": {"agree": 2, "disagree": 0}, "on_each_pair's_order": {"agree": 1, "disagree": 0}, "mean_difference": 0.08, "mean_absolute_difference_as_percent_of_the_mean_size": 4.5, "mean_absolute_difference_in_changes_between_members_as_percent_of_their_mean_size": 3.0}, "rev-vdW-DF2 against r²SCAN+rVV10": {"on_each_member's_sign": {"agree": 2, "disagree": 0}, "on_each_pair's_order": {"agree": 1, "disagree": 0}, "mean_difference": 0.04, "mean_absolute_difference_as_percent_of_the_mean_size": 2.3, "mean_absolute_difference_in_changes_between_members_as_percent_of_their_mean_size": 12.1}, "CCSD(T) on a cluster against r²SCAN+rVV10": {"on_each_member's_sign": {"agree": 2, "disagree": 0}, "on_each_pair's_order": {"agree": 1, "disagree": 0}, "mean_difference": 0.245, "mean_absolute_difference_as_percent_of_the_mean_size": 13.8, "mean_absolute_difference_in_changes_between_members_as_percent_of_their_mean_size": 10.6}, "RPBE against r²SCAN+rVV10": {"on_each_member's_sign": {"agree": 2, "disagree": 0}, "on_each_pair's_order": {"agree": 1, "disagree": 0}, "mean_difference": 0.76, "mean_absolute_difference_as_percent_of_the_mean_size": 42.9, "mean_absolute_difference_in_changes_between_members_as_percent_of_their_mean_size": 3.0}, "ωB97M-V on a cluster against r²SCAN+rVV10": {"on_each_member's_sign": {"agree": 2, "disagree": 0}, "on_each_pair's_order": {"agree": 1, "disagree": 0}, "mean_difference": 0.08, "mean_absolute_difference_as_percent_of_the_mean_size": 4.5, "mean_absolute_difference_in_changes_between_members_as_percent_of_their_mean_size": 6.1}}}]}